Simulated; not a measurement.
{"material": "amorphous SiO₂/largely crystalline HfO₂ with an oxide layer of 50% Ba and 50% Tl, at 10.9×10¹⁴ cations/cm²", "family": "thinner and thicker dipole layers between amorphous silica and largely crystalline hafnia", "design": {"dopant": "Tl", "codopant": "Ba", "share": 50, "cations": 12}, "added_cations_1e14_per_cm2": {"Ba": 5.44, "Tl": 5.44}, "method": "Learned potentials made this structure. NEP89 quenched the two films, and PET-MAD relaxed them, and then, with every mass set to 25 u, melted the middle of the stack at 5000 K, held it at 3200 K for 4.5 ps, cooled it to 1400 K in 9 ps and then to 100 K, and relaxed it. r²SCAN at 500 eV (PAW, Γ point, dipole correction) then relaxed it for up to 12 steps, towards 0.12 eV/Å. Atoms tagged 0 stayed where the potentials put them, and those tagged 2 moved as one body. The undoped stacks' and crystalline oxides' values were calculated beforehand in the DFT code, with the same PAW files. A threshold shift is the vacuum step of a blank, which is the same stack with a layer of HfO₂, less this stack's. The blank's layer has as many cations as this one. What HSE06 adds to the blank is taken from a blank with eight. No cell was tested for whether bonds still join the silica to the hafnia.", "check_against_measurements": "At this dose the method failed its check. With La, Al and Y, mean shifts from the blank were 0.37 V off, where predicting no shift gives 0.29, though the three came out in the measured order. From the stack with no layer, which wasn't the check's zero, they were 0.20 V off. The measured values were interpolated or scaled from other doses, and the other elements and quantities are unchecked at this one. No measured shift was compared for Ba. No measured shift was compared for Tl.", "limits": "There is no silicon channel, gate metal or fixed charge, and the layer was put at the interface by hand. The potentials have no explicit long-range electrostatics. PET-MAD's energies favour large dipoles more than r²SCAN's do, so it probably exaggerates differences between layers. The slab's free faces can set its gap. The melt's height is fixed by an assumed volume for each oxide, which the added thickness mostly repeats.", "note": "This is one small glass. Its step scatters from glass to glass by 0.6 to 1.2 V, depending on the layer, so only the mean of many is a prediction. A state's shares are as the DFT code divides it among the atoms, and another division would give other shares.", "zero_of_the_shifts": "The blank only adds HfO₂ to HfO₂, which should shift nothing, yet its vacuum step lies 0.41 ± 0.05 V from that of the stack with no layer, for an unknown cause. So the zero of these shifts is unsure by about that much, and those from the blank were mostly more negative than the measured ones.", "threshold_shift_of_all_cells_V": {"mean": -1.543, "standard_error": 0.081, "cells": 124, "mean_from_the_stack_with_no_layer": -1.138}, "r2SCAN": {"vacuum_step_hafnia_less_silica_eV": 0.158, "slab_gap_eV": 1.622, "highest_filled_state_shares": {"Si": 0.0, "O": 0.9, "Hf": 0.02, "Tl": 0.0, "Ba": 0.08}, "lowest_empty_state_shares": {"Si": 0.0, "O": 0.57, "Hf": 0.04, "Tl": 0.36, "Ba": 0.03}, "threshold_shift_V": -1.772, "largest_force_left_eV_per_angstrom": 0.379, "dopants": {"Ba": {"effective_coordination_number": 5.39, "oxygen_bond_angstrom": 2.689, "share_of_its_oxygens_on_Si": 0.18, "share_of_its_oxygens_on_Hf": 0.79}, "Tl": {"effective_coordination_number": 3.46, "oxygen_bond_angstrom": 2.507, "share_of_its_oxygens_on_Si": 0.33, "share_of_its_oxygens_on_Hf": 0.61}}, "Si_O_Si_bridges": 45, "oxygens_on_one_Si": 4, "O_O_bonds": 0}, "structure_from_the_learned_potentials": {"cell_angstrom": [10.5, 10.5, 31.0], "elements": "Si O Si O O Si Si O Si O O O O Si O Si O O O O Si O Si O O Si Si Si O O O O Si O O Si O O O Si O O O Si O Si O O O O O O O Si Si O O O O O O O Si Si Si O Si O O Si O O Hf Hf Hf Hf Hf O O O Hf Hf O Hf Hf O O O O O O Hf O O O O O O Hf Hf O Hf O O O O O O Hf O O O Hf O Hf O Hf Hf O O O O O Hf O Hf O O O O O Hf Hf O Hf Hf O O O O O O O O Tl Ba Tl O Ba O O O Tl Ba Ba O O O Ba Tl O Tl Tl O Ba", "tags": "111100101001000000000101111000010101001010100010101100110001111111110011222122222111221121121212111112121112121222121121221212121221122121112122111111111111111111111", "positions_angstrom": [[7.109, 4.766, 9.173], [5.011, 2.258, 11.974], [1.306, 0.548, 13.163], [1.275, 1.416, 14.496], [0.617, 8.298, 5.867], [5.634, 7.336, 8.547], [5.579, 3.725, 11.544], [6.863, 6.361, 8.997], [0.44, 8.412, 14.341], [8.092, 10.269, 7.943], [0.619, 5.64, 6.002], [5.012, 8.056, 9.815], [3.835, 1.949, 5.376], [0.667, 4.243, 6.832], [4.625, 6.351, 7.721], [8.202, 0.136, 6.348], [4.425, 3.103, 7.618], [7.179, 9.641, 5.536], [0.771, 4.534, 8.431], [8.822, 2.155, 8.577], [4.677, 1.736, 8.456], [5.904, 3.98, 9.951], [8.435, 2.931, 7.21], [1.519, 9.482, 13.59], [7.06, 4.009, 12.252], [3.233, 5.894, 11.532], [3.94, 1.104, 11.391], [1.352, 7.004, 6.462], [7.817, 1.752, 6.226], [5.42, 7.312, 5.375], [9.778, 3.491, 6.51], [0.303, 0.952, 9.917], [3.579, 0.453, 6.019], [9.358, 2.721, 11.517], [2.006, 3.444, 6.4], [4.891, 8.484, 11.387], [9.753, 10.49, 5.868], [1.272, 7.04, 8.096], [3.718, 7.408, 11.89], [5.799, 8.831, 5.941], [6.282, 8.277, 12.134], [2.869, 7.014, 5.914], [3.83, 1.663, 9.852], [7.788, 0.97, 8.991], [6.238, 1.427, 8.78], [0.658, 9.84, 6.364], [8.408, 4.738, 10.139], [2.009, 0.063, 5.81], [0.313, 6.302, 10.507], [0.725, 9.852, 7.973], [8.265, 0.575, 10.513], [0.122, 7.365, 13.056], [3.978, 0.544, 7.597], [3.627, 3.347, 6.222], [0.372, 6.075, 12.148], [2.499, 1.117, 12.151], [5.976, 8.555, 7.534], [4.214, 4.76, 5.623], [7.401, 4.099, 7.733], [1.896, 5.516, 12.415], [1.21, 7.844, 15.631], [4.47, 10.071, 11.431], [8.593, 4.122, 11.627], [1.285, 5.881, 9.25], [9.711, 1.211, 11.081], [4.456, 4.862, 11.93], [1.233, 10.122, 9.511], [9.6, 5.076, 12.479], [4.566, 9.791, 5.458], [4.319, 6.324, 6.118], [10.324, 0.524, 12.402], [2.754, 5.703, 9.969], [6.901, 4.501, 24.093], [9.488, 2.747, 25.192], [4.238, 9.75, 25.185], [5.852, 2.858, 21.349], [9.49, 9.747, 25.189], [8.341, 1.001, 25.617], [5.492, 6.248, 23.609], [2.77, 6.25, 23.804], [1.654, 4.5, 24.096], [2.642, 10.062, 20.764], [4.003, 1.265, 20.821], [9.504, 2.767, 21.74], [9.487, 6.246, 25.191], [5.532, 4.503, 25.568], [1.652, 7.918, 21.909], [4.131, 3.873, 21.418], [0.281, 8.002, 25.558], [3.679, 1.827, 16.718], [5.707, 2.828, 19.348], [1.654, 8.001, 24.088], [0.389, 4.186, 17.33], [8.34, 4.5, 25.62], [6.135, 6.789, 19.687], [0.281, 4.496, 25.566], [9.37, 7.536, 21.334], [9.369, 4.893, 21.33], [4.304, 1.494, 18.607], [2.488, 2.827, 21.096], [5.364, 3.907, 15.363], [6.903, 7.995, 24.09], [4.846, 0.277, 14.643], [2.767, 2.752, 23.808], [7.941, 2.539, 20.551], [1.762, 1.049, 21.941], [4.264, 8.963, 21.049], [0.243, 2.742, 23.61], [9.826, 4.331, 18.949], [8.022, 6.246, 23.798], [6.801, 7.912, 22.001], [5.488, 2.758, 23.608], [6.904, 1.0, 24.09], [2.767, 9.751, 23.796], [9.75, 9.61, 21.467], [5.53, 1.002, 25.557], [6.109, 9.717, 21.367], [5.59, 1.898, 15.481], [8.341, 7.993, 25.617], [3.042, 10.329, 18.789], [8.017, 2.752, 23.803], [3.091, 8.004, 25.615], [1.618, 4.572, 21.982], [4.238, 2.752, 25.194], [8.033, 9.805, 20.42], [1.652, 1.0, 24.09], [9.396, 0.901, 22.143], [3.091, 0.999, 25.616], [0.296, 2.876, 20.215], [0.24, 9.751, 23.604], [5.532, 8.001, 25.561], [7.6, 1.332, 18.787], [7.751, 6.284, 20.94], [3.09, 4.504, 25.625], [4.239, 6.251, 25.194], [0.495, 6.264, 21.434], [5.49, 9.746, 23.601], [0.77, 5.908, 19.506], [6.499, 1.036, 22.057], [6.758, 4.658, 21.88], [0.246, 6.246, 23.611], [0.641, 9.753, 20.084], [0.281, 0.995, 25.564], [8.014, 9.748, 23.808], [8.352, 8.152, 10.806], [7.08, 9.478, 14.409], [2.577, 3.504, 15.111], [2.772, 2.836, 19.128], [2.986, 9.918, 15.911], [5.845, 10.427, 19.35], [8.469, 5.847, 19.013], [8.74, 0.151, 17.757], [0.935, 1.333, 18.238], [4.137, 6.413, 21.431], [9.993, 8.382, 17.698], [8.451, 3.057, 18.012], [6.239, 7.679, 16.555], [6.143, 1.384, 17.336], [6.336, 4.859, 17.792], [6.18, 8.596, 18.343], [7.362, 1.547, 14.73], [5.839, 5.913, 14.37], [2.438, 5.136, 17.908], [9.575, 9.082, 14.834], [9.482, 2.143, 15.684]]}, "structure_after_r2SCAN": {"cell_angstrom": [10.5, 10.5, 31.0], "elements": "Si O Si O O Si Si O Si O O O O Si O Si O O O O Si O Si O O Si Si Si O O O O Si O O Si O O O Si O O O Si O Si O O O O O O O Si Si O O O O O O O Si Si Si O Si O O Si O O Hf Hf Hf Hf Hf O O O Hf Hf O Hf Hf O O O O O O Hf O O O O O O Hf Hf O Hf O O O O O O Hf O O O Hf O Hf O Hf Hf O O O O O Hf O Hf O O O O O Hf Hf O Hf Hf O O O O O O O O Tl Ba Tl O Ba O O O Tl Ba Ba O O O Ba Tl O Tl Tl O Ba", "tags": "111100101001000000000101111000010101001010100010101100110001111111110011222122222111221121121212111112121112121222121121221212121221122121112122111111111111111111111", "positions_angstrom": [[7.114, 4.769, 9.178], [5.032, 2.294, 11.954], [1.386, 0.504, 13.086], [1.372, 1.318, 14.446], [0.617, 8.298, 5.867], [5.634, 7.336, 8.547], [5.596, 3.769, 11.548], [6.863, 6.361, 8.997], [0.458, 8.466, 14.239], [8.092, 10.269, 7.943], [0.619, 5.64, 6.002], [5.034, 8.062, 9.809], [3.835, 1.949, 5.376], [0.667, 4.243, 6.832], [4.625, 6.351, 7.721], [8.202, 0.136, 6.348], [4.425, 3.103, 7.618], [7.179, 9.641, 5.536], [0.771, 4.534, 8.431], [8.822, 2.155, 8.577], [4.677, 1.736, 8.456], [5.906, 3.988, 9.941], [8.435, 2.931, 7.21], [1.586, 9.423, 13.415], [7.078, 4.027, 12.224], [3.224, 5.903, 11.5], [3.995, 1.113, 11.388], [1.352, 7.004, 6.462], [7.817, 1.752, 6.226], [5.42, 7.312, 5.375], [9.778, 3.491, 6.51], [0.307, 0.97, 9.864], [3.579, 0.453, 6.019], [9.365, 2.718, 11.467], [2.006, 3.444, 6.4], [4.873, 8.48, 11.38], [9.753, 10.49, 5.868], [1.272, 7.04, 8.096], [3.665, 7.434, 11.828], [5.799, 8.831, 5.941], [6.233, 8.217, 12.156], [2.869, 7.014, 5.914], [3.849, 1.675, 9.846], [7.788, 0.97, 8.991], [6.238, 1.427, 8.78], [0.658, 9.84, 6.364], [8.425, 4.727, 10.116], [2.009, 0.063, 5.81], [0.31, 6.31, 10.488], [0.725, 9.852, 7.973], [8.283, 0.559, 10.498], [0.082, 7.364, 13.008], [3.978, 0.544, 7.597], [3.627, 3.347, 6.222], [0.374, 6.07, 12.129], [2.531, 1.127, 12.072], [5.976, 8.555, 7.534], [4.214, 4.76, 5.623], [7.401, 4.099, 7.733], [1.896, 5.52, 12.387], [1.211, 7.904, 15.535], [4.514, 10.077, 11.364], [8.598, 4.116, 11.612], [1.282, 5.88, 9.246], [9.73, 1.214, 11.055], [4.454, 4.892, 11.882], [1.228, 10.132, 9.509], [9.623, 5.055, 12.45], [4.566, 9.791, 5.458], [4.319, 6.324, 6.118], [10.386, 0.544, 12.353], [2.75, 5.69, 9.939], [7.322, 4.735, 23.753], [9.91, 2.982, 24.852], [4.659, 9.984, 24.845], [6.315, 3.087, 21.042], [9.912, 9.981, 24.849], [8.763, 1.235, 25.277], [5.913, 6.483, 23.269], [3.192, 6.484, 23.464], [2.076, 4.735, 23.756], [2.975, 10.146, 20.502], [4.274, 1.333, 20.486], [9.916, 2.999, 21.45], [9.909, 6.48, 24.851], [5.953, 4.737, 25.228], [2.078, 8.158, 21.541], [4.548, 3.998, 21.017], [0.703, 8.237, 25.218], [3.9, 1.798, 16.462], [6.112, 2.821, 19.062], [2.076, 8.235, 23.748], [0.83, 4.267, 17.051], [8.762, 4.735, 25.28], [6.489, 6.846, 19.324], [0.702, 4.73, 25.226], [9.778, 7.775, 20.874], [9.765, 5.131, 21.06], [4.638, 1.535, 18.319], [2.872, 2.971, 20.763], [5.593, 3.989, 15.167], [7.325, 8.23, 23.75], [4.871, 0.354, 14.309], [3.189, 2.987, 23.468], [8.378, 2.805, 20.222], [2.102, 1.229, 21.639], [4.664, 9.073, 20.703], [0.664, 2.977, 23.27], [10.196, 4.406, 18.607], [8.443, 6.481, 23.458], [7.242, 8.141, 21.627], [5.91, 2.993, 23.269], [7.326, 1.235, 23.75], [3.189, 9.985, 23.457], [10.089, 9.878, 21.197], [5.952, 1.236, 25.217], [6.473, 9.93, 21.046], [5.687, 1.962, 15.157], [8.763, 8.227, 25.277], [3.409, 10.31, 18.513], [8.438, 2.986, 23.463], [3.512, 8.238, 25.275], [2.052, 4.803, 21.629], [4.66, 2.986, 24.854], [8.421, 10.153, 20.098], [2.073, 1.234, 23.75], [9.734, 1.152, 21.906], [3.512, 1.233, 25.276], [0.706, 3.065, 19.918], [0.661, 9.986, 23.264], [5.953, 8.235, 25.221], [7.916, 1.385, 18.55], [8.163, 6.479, 20.586], [3.512, 4.738, 25.285], [4.661, 6.485, 24.854], [0.893, 6.474, 21.087], [5.912, 9.98, 23.262], [1.128, 6.097, 19.162], [6.876, 1.257, 21.714], [7.15, 4.901, 21.539], [0.668, 6.48, 23.271], [0.952, 10.009, 19.803], [0.703, 1.23, 25.224], [8.435, 9.982, 23.468], [8.345, 8.141, 10.932], [7.048, 9.454, 14.345], [2.547, 3.405, 15.043], [3.17, 2.966, 18.8], [3.222, 9.768, 15.741], [6.184, 10.547, 19.042], [8.86, 5.964, 18.671], [9.009, 0.251, 17.432], [1.3, 1.456, 17.866], [4.533, 6.525, 21.127], [10.197, 8.43, 17.722], [8.829, 3.126, 17.699], [5.774, 8.036, 16.244], [6.445, 1.497, 16.984], [6.73, 4.768, 17.477], [5.965, 8.596, 18.172], [7.393, 1.514, 14.307], [4.775, 6.06, 14.653], [2.825, 5.314, 17.676], [9.618, 9.236, 14.628], [9.497, 1.84, 15.4]]}, "run_times": ["melt and quench of 2 cells with the learned potential PET-MAD, 64 runs (165 atoms): 3,746 to 5,618 s each on 4 vCPUs (AMD EPYC).", "r²SCAN relaxation, 124 runs (165 atoms): 135 to 843 s each on 16 vCPUs (AMD EPYC, Intel Xeon).", "HSE06 single point, 4 runs (165 atoms): 507 to 550 s each on 16 vCPUs (AMD EPYC)."]}